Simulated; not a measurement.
{"formula": "Ca4TiN4", "space_group": "P-1", "property": "refractive index and optical absorption", "method": {"name": "r²SCAN by independent particles, moved to HSE06's gap, without excitons, local fields, phonons or spin–orbit coupling", "program": "dft", "known_error": "In our tests on 54 crystals with direct gaps over 1.2 eV, it missed the refractive index measured below the gap by 3% on average, while Abbe numbers were about a quarter too high, and absorption near the edge was often only half the measured."}, "notes": ["The onsets share the error of HSE06's gap. In our tests on 150 semiconductors to which it gave 1 to 4 eV, HSE06 missed the measured gap by 0.3 eV on average, and was up to about 1 eV too narrow in ionic ones.", "The remaining notes are on the crystal's structure and ground state.", "The gap in r²SCAN is typically 20 to 30% too narrow, by our tests."], "values": {"refractive_index_at_long_wavelengths": 2.36, "electronic_permittivity": 5.55, "refractive_index_at_589_nm": 2.52, "refractive_index_at_589_nm_by_polarisation": {"at 9° from b": 2.49, "at 27° from c": 2.51, "at 21° from a": 2.57}, "birefringence_at_long_wavelengths": 0.061, "birefringence_at_589_nm": 0.08, "abbe_number": null, "onset_of_direct_absorption_at_1_per_μm_eV": 2.94, "onset_above_band_gap_eV": 0.46, "onset_of_direct_absorption_at_10_per_μm_eV": 3.19, "direct_absorption_at_589_nm_per_μm": 0, "efficiency_of_an_ideal_solar_cell_0.5_μm_thick_by_direct_absorption_percent": 5.3}, "structure": {"cell": {"a": 5.972, "b": 6.008, "c": 8.957, "alpha": 71.68, "beta": 79.55, "gamma": 67.97}, "sites": [["Ca", "2i", 0.2287, 0.4204, 0.3231], ["Ca", "2i", 0.2358, 0.9542, 0.1063], ["Ca", "2i", 0.2611, 0.7703, 0.5188], ["Ca", "2i", 0.2706, 0.5191, 0.9273], ["Ti", "2i", 0.284, 0.1523, 0.7435], ["N", "2i", 0.0295, 0.2916, 0.8898], ["N", "2i", 0.1186, 0.1674, 0.5718], ["N", "2i", 0.482, 0.3649, 0.696], ["N", "2i", 0.487, 0.824, 0.8639]], "relaxed_in": "r²SCAN", "starting_structure": "a measured one from the Crystallography Open Database"}, "ground_state": {"method": "r²SCAN", "program": "dft", "energy_above_hull_meV_per_atom": 0, "magnetic_order": "none"}, "notes_on_the_results": {"notes": ["Every transition is moved up by 0.56 eV, which makes the least direct gap 2.63 eV, as in HSE06. The band gap in HSE06 is 2.48 eV, and without phonons nothing is absorbed between the two.", "The transition across r²SCAN's least direct gap, at Γ, is weak: its Kane energy 2|p|²/m is 0.08 eV, as a mean over polarisations. The first transition at that point whose mean Kane energy is 1 eV or more lies 1.08 eV higher.", "Direct absorption that is under 1 per μm, but can still matter in a thick piece, begins at the least direct gap of 2.63 eV.", "Some polarisation reaches 1 per μm at 2.92 eV, and at 3.08 eV all of them do, a spread of 0.16 eV.", "Up to 10 eV, the mean ε₂, smoothed, has a peak of 7.3 at 5.5 eV.", "The mean index rises by 0.1622 from 656 to 486 nm, for an Abbe number of 9.4, which doesn't count, since the crystal absorbs at or near those wavelengths.", "Sunlight (AM1.5G) offers 6.4 mA/cm² above the band gap of 2.48 eV, of which a film 500 nm thick on a mirror, with no reflection at its front, absorbs 2.6. With only the radiative loss of a perfect absorber with that gap, a film's efficiency would be 5.3%."]}, "run_times": {"this_property": ["HSE06 single point (18 atoms, 32 k-points): 65 s on 16 vCPUs (AMD EPYC).", "r²SCAN single point with independent-particle optics, 2 runs (18 atoms, 75 k-points): 19 s (1 k-point for the optics, 77 empty bands) and 8.9 min (109 empty bands) on 16 vCPUs.", "Together these used 2.8 vCPU-hours."]}}